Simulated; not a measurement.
{"material": "SrZr₀.₂₅Sn₀.₇₅O₃/LaGa₀.₂₅Sc₀.₇₅O₃ on LaGa₀.₂₅Sc₀.₇₅O₃(001)", "family": "junctions of perovskite oxides", "design": {"substrate": "LaGa0.25Sc0.75O3", "face": "001", "first": "SrZr0.25Sn0.75O3", "second": "LaGa0.25Sc0.75O3"}, "junction": "SrZr₀.₂₅Sn₀.₇₅O₃/LaGa₀.₂₅Sc₀.₇₅O₃ on LaGa₀.₂₅Sc₀.₇₅O₃(001)", "structure": "perovskite", "substrate": "LaGa₀.₂₅Sc₀.₇₅O₃", "face": "(001)", "method": {"program": "dft", "version": "0.2.0 for most permittivities and relaxations of superlattices", "settings": "PAW at 520 eV. Each layer is relaxed in r²SCAN as a strained bulk crystal. Its band edges are those of a dielectric-dependent hybrid, which is PBE0 with its share of exact exchange set once to the inverse of the layer's electronic permittivity in r²SCAN. r²SCAN adds the shifts from a finer k-mesh and from spin–orbit coupling. The potentials at the atoms of an r²SCAN superlattice line up the two layers, whose middles are held while the interfaces relax, and the barriers are the mean of its two interfaces'."}, "check_against_measurements": {"summary": "The barrier for holes was compared with five measured junctions (Schafranek et al., 2011; Treske et al., 2015; Baniecki et al., 2017; Kim et al., 2019; Hoffmann et al., 2026), which are too few for a verdict. Two of the five are photoemission values that their authors think 0.3 and 0.4 eV too small, and two more junctions were left out since laboratories disagree. Its mean error was 0.58 eV in a value, more than the measured values' mean size of 0.34 eV, and 0.43 eV in a change between two junctions, which beats predicting no change (0.73 eV) only through one of the five. Two barriers calculated as 1.1 eV were measured as 0.16 and 0.30 eV, and one calculated as −0.54 eV as 0.15 eV. HSE06, which hadn't been chosen beforehand, did better on the same five, with 0.37 eV in a value and 0.16 eV in a change. The barrier for electrons did worse than predicting no change, with a mean error of 1.2 eV on six junctions, whose values were derived from valence offsets and gaps, or from tunnelling fits that their authors call underestimates (Kim et al., 2017 and 2019; Cho et al., 2021). Alloys and the gaps are unchecked.", "properties": {"barrier for holes": {"bar": "missed, with too few cases, an error in a change of 0.43 eV, against a bar of 0.35 and 0.73 for predicting no change, and an error in a value of 0.58 eV, against a bar of 0.17", "least_change_taken_as_resolved": "0.75 eV"}}, "failed": {"barrier for electrons": "an error in a change of 0.83 eV, against a bar of 0.13 and 0.27 for predicting no change"}}, "warnings": "An alloy is one small ordered cell, the interfaces are undoped, and the atoms don't vibrate. Whether a layer could be grown, or would relax its strain, separate or take another structure, is untested. Each bulk layer keeps a centre of inversion, so a ferroelectric is calculated unpolarised. The superlattice's free planes can polarise. In five junctions with a titanate, barring their moves in the plane changed the r²SCAN line-up by up to 0.05 eV. Relaxed in the DFT code's r²SCAN, eleven alloys' lattice constants lay from 0.1% below to 0.8% above the interpolated ones, so an alloy's strains can be out by that much. Two B cations in equal amounts are in rock-salt order, whose gap may be far from a random alloy's. The layers share an AO plane at one interface and a BO₂ plane at the other, and the barriers are the mean of the two. Those planes leave no charge even where the cations' valences differ, so any electron gas is left out.", "definitions": "The barrier for electrons is the second layer's conduction edge less the first's, and that for holes is the first's valence edge less the second's. Of the four methods, the last is the result, and the only one that the check against measurements speaks of. The substrate only sets the lattice in the plane. Strain is positive under tension, against a lattice that in an alloy is interpolated linearly between calculated ones.", "barriers_from_the_first_layer_into_the_second_eV": {"r²SCAN": {"electrons": 1.146, "holes": -0.292}, "HSE06": {"electrons": 1.63, "holes": -0.376}, "dielectric-dependent hybrid": {"electrons": 1.492, "holes": -0.602}, "that hybrid with spin–orbit coupling": {"electrons": 1.495, "holes": -0.611}}, "calculated_alignment": "staggered (type II)", "layers": [{"material": "SrZr₀.₂₅Sn₀.₇₅O₃", "is_an_ordered_model_of_an_alloy": true, "strains_along_the_cell_vectors_in_the_plane_percent": [-1.18, -1.18], "principal_strains_in_the_plane_percent": [-1.18, -1.18], "strain_along_the_growth_percent": 0.91, "mean_bonds_A": {"Zr–O": 2.077, "Sn–O": 2.053}, "mean_B_O_B_angles_degrees": {"in the plane": 157.0, "across the plane": 160.2}, "electronic_permittivity_r2scan": 3.97, "share_of_exact_exchange": 0.252, "orbitals_of_the_edges_r2scan": {"valence": {"O 2p": 0.992}, "conduction": {"O 2s": 0.235, "O 2p": 0.198, "Zr 5s": 0.027, "Zr 4d": 0.008, "Sn 5s": 0.405, "Sr 4s": 0.009, "Sr 5s": 0.115}}, "gap_eV": {"r²SCAN": 3.774, "HSE06": 4.739, "dielectric-dependent hybrid": 5.501, "that hybrid with spin–orbit coupling": 5.505}, "structure_before_relaxing_A": {"symbols": ["O", "O", "O", "O", "O", "O", "O", "O", "O", "O", "O", "O", "Zr", "Sn", "Sn", "Sn", "Sr", "Sr", "Sr", "Sr"], "cell": [[5.677, 0.0, 0.0], [0.0, 5.677, 0.0], [0.0, 0.0, 8.183254]], "positions": [[1.277325, 1.561175, -0.204573], [4.115825, 1.277325, 0.204573], [1.561175, 4.399675, -0.204573], [4.399675, 4.115825, 0.204573], [0.283862, 0.0, 2.045814], [2.554638, 2.8385, 2.045814], [1.277325, 1.561175, 4.2962], [4.115825, 1.277325, 3.887054], [1.561175, 4.399675, 4.2962], [4.399675, 4.115825, 3.887054], [-0.283862, 0.0, 6.137441], [3.122362, 2.8385, 6.137441], [0.0, 0.0, 0.0], [2.8385, 2.8385, 0.0], [0.0, 0.0, 4.091627], [2.8385, 2.8385, 4.091627], [2.8385, 0.0, 2.045814], [0.0, 2.8385, 2.045814], [2.8385, 0.0, 6.137441], [0.0, 2.8385, 6.137441]]}, "structure_after_relaxing_A": {"symbols": ["O", "O", "O", "O", "O", "O", "O", "O", "O", "O", "O", "O", "Zr", "Sn", "Sn", "Sn", "Sr", "Sr", "Sr", "Sr"], "cell": [[5.677, 0.0, 0.0], [0.0, 5.677, 0.0], [-0.002695, 0.020655, 8.198858]], "positions": [[1.202355, 1.678133, 7.941333], [4.015832, 1.202473, 0.257043], [1.658473, 4.495182, 7.941815], [4.47195, 4.019522, 0.257525], [0.336639, 0.067118, 2.069981], [2.472423, 2.91918, 2.059894], [1.211489, 1.636678, 4.377925], [4.047392, 1.223941, 3.815353], [1.626913, 4.473713, 4.383505], [4.462816, 4.060977, 3.820933], [5.337666, -0.046463, 6.128877], [3.201882, 2.778474, 6.138964], [0.0, -0.0, -0.0], [2.8385, 2.8385, -0.0], [-0.001347, 0.010327, 4.099429], [2.837153, 2.848827, 4.099429], [2.86004, -0.148398, 2.065358], [-0.033976, 2.698416, 2.068667], [2.814265, 0.169052, 6.1335], [0.031281, 2.999239, 6.130191]]}}, {"material": "LaGa₀.₂₅Sc₀.₇₅O₃", "is_an_ordered_model_of_an_alloy": true, "strains_along_the_cell_vectors_in_the_plane_percent": [0.0, 0.0], "principal_strains_in_the_plane_percent": [0.0, 0.0], "strain_along_the_growth_percent": 0.02, "mean_bonds_A": {"Ga–O": 2.016, "Sc–O": 2.092}, "mean_B_O_B_angles_degrees": {"in the plane": 151.5, "across the plane": 150.3}, "electronic_permittivity_r2scan": 4.64, "share_of_exact_exchange": 0.216, "orbitals_of_the_edges_r2scan": {"valence": {"O 2p": 0.97, "La 5p": 0.009, "La 5d": 0.012}, "conduction": {"O 2p": 0.033, "Sc 3d": 0.555, "La 5d": 0.111, "La 4f": 0.298}}, "gap_eV": {"r²SCAN": 4.628, "HSE06": 5.992, "dielectric-dependent hybrid": 6.391, "that hybrid with spin–orbit coupling": 6.39}, "structure_before_relaxing_A": {"symbols": ["O", "O", "O", "O", "O", "O", "O", "O", "O", "O", "O", "O", "Ga", "Sc", "Sc", "Sc", "La", "La", "La", "La"], "cell": [[5.677, 0.0, 0.0], [0.0, 5.677, 0.0], [0.0, 0.0, 8.028]], "positions": [[1.277325, 1.561175, -0.200712], [4.115825, 1.277325, 0.200712], [1.561175, 4.399675, -0.200712], [4.399675, 4.115825, 0.200712], [0.283833, 0.0, 2.007], [2.554667, 2.8385, 2.007], [1.277325, 1.561175, 4.214712], [4.115825, 1.277325, 3.813288], [1.561175, 4.399675, 4.214712], [4.399675, 4.115825, 3.813288], [-0.283833, 0.0, 6.021], [3.122333, 2.8385, 6.021], [0.0, 0.0, 0.0], [2.8385, 2.8385, 0.0], [0.0, 0.0, 4.014], [2.8385, 2.8385, 4.014], [2.8385, 0.0, 2.007], [0.0, 2.8385, 2.007], [2.8385, 0.0, 6.021], [0.0, 2.8385, 6.021]]}, "structure_after_relaxing_A": {"symbols": ["O", "O", "O", "O", "O", "O", "O", "O", "O", "O", "O", "O", "Ga", "Sc", "Sc", "Sc", "La", "La", "La", "La"], "cell": [[5.677, 0.0, 0.0], [0.0, 5.677, 0.0], [0.017156, -0.01549, 8.02929]], "positions": [[1.203455, 1.575474, 7.65895], [4.102308, 1.188524, 0.379659], [1.591848, 4.472986, 7.64963], [4.490702, 4.086036, 0.37034], [0.514294, 0.128542, 1.950138], [2.325962, 2.982395, 1.999599], [1.155444, 1.685163, 4.40455], [3.99611, 1.134347, 3.611837], [1.698046, 4.527163, 4.417453], [4.538712, 3.976347, 3.62474], [5.179862, -0.144032, 6.079152], [3.368194, 2.679115, 6.029691], [-0.0, 0.0, 0.0], [2.8385, 2.8385, 0.0], [0.008578, -0.007745, 4.014645], [2.847078, 2.830755, 4.014645], [2.896204, -0.204076, 1.977484], [-0.037069, 2.614824, 1.971195], [2.797953, 0.188586, 6.051806], [0.054225, 3.046686, 6.058095]]}}], "superlattice": {"thicknesses_A": {"LaGa₀.₂₅Sc₀.₇₅O₃": 22.1, "SrZr₀.₂₅Sn₀.₇₅O₃": 26.6}, "atoms_held": [1, 3, 6, 8, 11, 14, 17, 20, 23, 26, 29, 31, 34, 36, 39, 42, 45, 48, 51, 53, 56, 59, 63, 66, 70, 73, 76, 79, 82, 85, 89, 92, 95, 98, 102, 105, 108, 111, 115, 118], "structure_before_relaxing_A": {"symbols": ["O", "O", "O", "O", "O", "O", "O", "O", "O", "O", "O", "O", "O", "O", "O", "O", "O", "O", "O", "O", "O", "O", "O", "O", "O", "O", "O", "O", "O", "O", "O", "O", "O", "Ga", "Ga", "Ga", "Sc", "Sc", "Sc", "Sc", "Sc", "Sc", "Sc", "Sc", "La", "La", "La", "La", "La", "La", "La", "La", "La", "La", "La", "O", "O", "O", "O", "O", "O", "O", "O", "O", "O", "O", "O", "O", "O", "O", "O", "O", "O", "O", "O", "O", "O", "O", "O", "O", "O", "O", "O", "O", "O", "O", "O", "O", "O", "O", "O", "O", "O", "O", "Zr", "Zr", "Zr", "Sn", "Sn", "Sn", "Sn", "Sn", "Sn", "Sn", "Sn", "Sn", "Sn", "Sr", "Sr", "Sr", "Sr", "Sr", "Sr", "Sr", "Sr", "Sr", "Sr", "Sr", "Sr", "Sr"], "cell": [[5.677, 0.0, 0.0], [0.0, 5.677, 0.0], [0.03842, 0.024531, 48.726836]], "positions": [[1.224719, 1.615495, 48.356496], [1.203455, 1.575474, 7.65895], [1.220611, 1.559984, 15.68824], [4.119464, 1.173034, 8.408949], [4.13662, 1.157544, 16.438239], [1.613112, 4.513007, 48.347176], [1.591848, 4.472986, 7.64963], [1.609004, 4.457496, 15.67892], [4.507858, 4.070546, 8.39963], [4.525014, 4.055056, 16.42892], [0.514294, 0.128542, 1.950138], [0.53145, 0.113052, 9.979428], [0.548606, 0.097562, 18.008718], [2.325962, 2.982395, 1.999599], [2.343118, 2.966905, 10.028889], [2.360274, 2.951415, 18.058179], [1.155444, 1.685163, 4.40455], [1.1726, 1.669673, 12.43384], [1.189756, 1.654183, 20.46313], [3.99611, 1.134347, 3.611837], [4.013266, 1.118857, 11.641127], [4.030422, 1.103367, 19.670417], [1.698046, 4.527163, 4.417453], [1.715202, 4.511673, 12.446743], [1.732358, 4.496183, 20.476033], [4.538712, 3.976347, 3.62474], [4.555868, 3.960857, 11.65403], [4.573024, 3.945367, 19.68332], [5.179862, 5.532968, 6.079152], [5.197018, 5.517478, 14.108442], [3.368194, 2.679115, 6.029691], [3.38535, 2.663625, 14.058981], [3.402506, 2.648135, 22.088271], [-0.0, -0.0, 0.0], [0.017156, 5.66151, 8.02929], [0.034312, 5.64602, 16.05858], [2.855656, 2.82301, 8.02929], [2.872812, 2.80752, 16.05858], [0.008578, 5.669255, 4.014645], [0.025734, 5.653765, 12.043935], [0.04289, 5.638275, 20.073225], [2.847078, 2.830755, 4.014645], [2.864234, 2.815265, 12.043935], [2.88139, 2.799775, 20.073225], [2.896204, 5.472924, 1.977484], [2.91336, 5.457434, 10.006774], [2.930516, 5.441944, 18.036064], [5.639931, 2.614824, 1.971195], [5.657087, 2.599334, 10.000485], [5.674243, 2.583844, 18.029775], [2.797953, 0.188586, 6.051806], [2.815109, 0.173096, 14.081096], [0.054225, 3.046686, 6.058095], [0.071381, 3.031196, 14.087385], [0.088537, 3.015706, 22.116675], [1.251555, 1.620044, 23.872737], [1.24886, 1.640699, 32.071595], [1.246165, 1.661354, 40.270453], [4.062337, 1.165039, 24.387305], [4.059642, 1.185694, 32.586163], [4.056947, 1.206349, 40.785021], [4.015832, 1.202473, 0.257043], [1.707673, 4.437093, 23.873219], [1.704978, 4.457748, 32.072077], [1.702283, 4.478403, 40.270935], [4.518455, 3.982088, 24.387787], [4.51576, 4.002743, 32.586645], [4.513065, 4.023398, 40.785503], [4.47195, 4.019522, 0.257525], [0.383144, 0.029684, 26.200243], [0.380449, 0.050339, 34.399101], [0.377754, 0.070994, 42.597959], [2.518928, 2.881746, 26.190156], [2.516233, 2.902401, 34.389014], [2.513538, 2.923056, 42.587872], [1.257994, 1.599244, 28.508187], [1.255299, 1.619899, 36.707045], [1.252604, 1.640554, 44.905903], [4.093897, 1.186507, 27.945615], [4.091202, 1.207162, 36.144473], [4.088507, 1.227817, 44.343331], [1.673418, 4.436279, 28.513767], [1.670723, 4.456934, 36.712625], [1.668028, 4.477589, 44.911483], [4.509321, 4.023543, 27.951195], [4.506626, 4.044198, 36.150053], [4.503931, 4.064853, 44.348911], [5.386866, 5.572448, 22.060281], [5.384171, 5.593103, 30.259139], [5.381476, 5.613758, 38.457997], [5.378781, 5.634413, 46.656855], [3.248387, 2.74104, 30.269226], [3.245692, 2.761695, 38.468084], [3.242997, 2.78235, 46.666942], [0.046505, 5.639566, 24.130262], [0.04381, 5.660221, 32.32912], [0.041115, 5.680876, 40.527978], [2.885005, 2.801066, 24.130262], [2.88231, 2.821721, 32.32912], [2.879615, 2.842376, 40.527978], [2.8385, 2.8385, 0.0], [0.045158, 5.649893, 28.229691], [0.042463, 5.670548, 36.428549], [0.039768, 5.691203, 44.627407], [2.883658, 2.811393, 28.229691], [2.880963, 2.832048, 36.428549], [2.878268, 2.852703, 44.627407], [2.906545, 5.491168, 26.19562], [2.90385, 5.511823, 34.394478], [2.901155, 5.532478, 42.593336], [5.689529, 2.660982, 26.198929], [5.686834, 2.681637, 34.397787], [5.684139, 2.702292, 42.596645], [2.863465, 0.110963, 22.064904], [2.86077, 0.131618, 30.263762], [2.858075, 0.152273, 38.46262], [2.85538, 0.172928, 46.661478], [0.077786, 2.961805, 30.260453], [0.075091, 2.98246, 38.459311], [0.072396, 3.003115, 46.658169]]}, "structure_after_relaxing_A": {"symbols": ["O", "O", "O", "O", "O", "O", "O", "O", "O", "O", "O", "O", "O", "O", "O", "O", "O", "O", "O", "O", "O", "O", "O", "O", "O", "O", "O", "O", "O", "O", "O", "O", "O", "Ga", "Ga", "Ga", "Sc", "Sc", "Sc", "Sc", "Sc", "Sc", "Sc", "Sc", "La", "La", "La", "La", "La", "La", "La", "La", "La", "La", "La", "O", "O", "O", "O", "O", "O", "O", "O", "O", "O", "O", "O", "O", "O", "O", "O", "O", "O", "O", "O", "O", "O", "O", "O", "O", "O", "O", "O", "O", "O", "O", "O", "O", "O", "O", "O", "O", "O", "O", "Zr", "Zr", "Zr", "Sn", "Sn", "Sn", "Sn", "Sn", "Sn", "Sn", "Sn", "Sn", "Sn", "Sr", "Sr", "Sr", "Sr", "Sr", "Sr", "Sr", "Sr", "Sr", "Sr", "Sr", "Sr", "Sr"], "cell": [[5.677, 0.0, 0.0], [0.0, 5.677, 0.0], [0.03842, 0.024531, 48.726836]], "positions": [[1.260147, 1.610348, 48.454068], [1.203455, 1.575474, 7.65895], [1.217459, 1.563529, 15.679773], [4.119464, 1.173034, 8.408949], [4.132586, 1.155673, 16.429049], [1.630413, 4.486338, 48.452257], [1.591848, 4.472986, 7.64963], [1.608586, 4.458337, 15.672805], [4.507858, 4.070546, 8.39963], [4.523127, 4.0564, 16.422741], [0.450717, 0.111888, 1.924877], [0.53145, 0.113052, 9.979428], [0.543024, 0.094996, 17.984806], [2.388494, 2.941017, 1.959396], [2.343118, 2.966905, 10.028889], [2.372712, 2.941043, 18.04799], [1.14133, 1.697762, 4.360984], [1.1726, 1.669673, 12.43384], [1.156688, 1.671105, 20.397475], [3.970063, 1.11252, 3.608162], [4.013266, 1.118857, 11.641127], [4.039035, 1.122084, 19.654693], [1.712871, 4.537923, 4.364158], [1.715202, 4.511673, 12.446743], [1.666459, 4.437559, 20.405127], [4.562078, 3.9467, 3.630727], [4.555868, 3.960857, 11.65403], [4.555069, 3.946854, 19.698598], [5.1845, 5.530354, 6.066572], [5.197018, 5.517478, 14.108442], [3.358357, 2.678145, 6.017388], [3.38535, 2.663625, 14.058981], [3.37603, 2.713531, 22.13653], [0.043853, -0.005408, -0.0698], [0.017156, 5.66151, 8.02929], [0.030285, 5.648732, 16.048295], [2.855656, 2.82301, 8.02929], [2.873123, 2.808239, 16.055591], [-0.005687, 5.666766, 3.990804], [0.025734, 5.653765, 12.043935], [0.050607, 5.637856, 20.028571], [2.860213, 2.83091, 4.005732], [2.864234, 2.815265, 12.043935], [2.864074, 2.799008, 20.063763], [2.859259, 5.507514, 1.931697], [2.91336, 5.457434, 10.006774], [2.925632, 5.446215, 18.035327], [5.644204, 2.62674, 1.939408], [5.657087, 2.599334, 10.000485], [5.674395, 2.592138, 18.026022], [2.795254, 0.183391, 6.037136], [2.815109, 0.173096, 14.081096], [0.054435, 3.043063, 6.045219], [0.071381, 3.031196, 14.087385], [0.091655, 3.022137, 21.989779], [1.227491, 1.654357, 23.786994], [1.24886, 1.640699, 32.071595], [1.243335, 1.664303, 40.280024], [4.056745, 1.169504, 24.465654], [4.059642, 1.185694, 32.586163], [4.052566, 1.203193, 40.791152], [4.119027, 1.249701, 0.341272], [1.679167, 4.418509, 23.822614], [1.704978, 4.457748, 32.072077], [1.705754, 4.482665, 40.281679], [4.521325, 3.989161, 24.464519], [4.51576, 4.002743, 32.586645], [4.517345, 4.019065, 40.793075], [4.432905, 4.115323, 0.344698], [0.419824, 0.0501, 26.214276], [0.380449, 0.050339, 34.399101], [0.368143, 0.073234, 42.627831], [2.487765, 2.885143, 26.195996], [2.516233, 2.902401, 34.389014], [2.516275, 2.92245, 42.599515], [1.265041, 1.596333, 28.53215], [1.255299, 1.619899, 36.707045], [1.250118, 1.651997, 44.937183], [4.103675, 1.199189, 27.946389], [4.091202, 1.207162, 36.144473], [4.085582, 1.229135, 44.366294], [1.668481, 4.430916, 28.528479], [1.670723, 4.456934, 36.712625], [1.670121, 4.479733, 44.936993], [4.496219, 4.038503, 27.94689], [4.506626, 4.044198, 36.150053], [4.501541, 4.072389, 44.374774], [5.308862, 5.498342, 22.121974], [5.379698, 5.591522, 30.260281], [5.381476, 5.613758, 38.457997], [5.347916, 5.623192, 46.733097], [3.254874, 2.743147, 30.272197], [3.245692, 2.761695, 38.468084], [3.270514, 2.783148, 46.672736], [0.022783, 5.653103, 24.142885], [0.04381, 5.660221, 32.32912], [0.041703, 5.681754, 40.54915], [2.894796, 2.806166, 24.147583], [2.88231, 2.821721, 32.32912], [2.879883, 2.843307, 40.533911], [2.825382, 2.836968, -0.066928], [0.050116, 5.653006, 28.236414], [0.042463, 5.670548, 36.428549], [0.035287, 5.698653, 44.689424], [2.880542, 2.811246, 28.23842], [2.880963, 2.832048, 36.428549], [2.87744, 2.854796, 44.633711], [2.914386, 5.478878, 26.229973], [2.90385, 5.511823, 34.394478], [2.900131, 5.537501, 42.614171], [5.681347, 2.658614, 26.229965], [5.686834, 2.681637, 34.397787], [5.68223, 2.705297, 42.621869], [2.841674, 0.14857, 22.032286], [2.861883, 0.132341, 30.275075], [2.858075, 0.152273, 38.46262], [2.849116, 0.162079, 46.696111], [0.077899, 2.964467, 30.273537], [0.075091, 2.98246, 38.459311], [0.084144, 3.028368, 46.706683]]}}, "run_times": ["r²SCAN relaxation of a strained layer in the DFT code, 4 runs (20 atoms): 47 to 109 s each on 16 vCPUs (AMD EPYC, Intel Xeon).", "r²SCAN bands and permittivity of a strained layer in the DFT code, 2 runs (20 atoms): 166 to 242 s each on 16 vCPUs (Intel Xeon).", "r²SCAN, HSE06, dielectric-dependent hybrid and spin–orbit levels of a strained layer in the DFT code, 2 runs (20 atoms): 189 to 240 s each on 16 vCPUs (AMD EPYC, Intel Xeon).", "r²SCAN relaxation of the superlattice (120 atoms): 181 s on 16 vCPUs (AMD EPYC)."]}